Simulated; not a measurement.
{"formula": "Co2AuSi4", "space_group": "R-3m", "property": "relaxed structure and formation energy", "method": {"name": "r²SCAN", "program": "dft", "known_error": "On alloys and other crystals with few anions or none in our tests, it missed measured formation enthalpies by 0.05 eV per atom and volumes by 1.5% on average. Its competing phases and elements may have used any of our builds. Put on one zero, their energies agreed within 0.13 meV per atom in nine of ten, but about one magnetic run in fifty ended in another state."}, "notes": ["A learned potential took the relaxation's first steps, and DFT finished it. No distortion of lower symmetry was looked for, except any that an order of spins or orbitals brings, so the crystal may be unstable against one.", "The values with spin–orbit coupling rest on a further run, with no atom moved. All the others leave it out.", "The hull is built from a list of measured and predicted phases of these elements, in the same method. Most of those were relaxed by a learned potential and then loosely by DFT, which in a few left the potential's cell as it was.", "In our tests the cohesive energies of 22 transition metals missed by 0.4 eV per atom on average, and a compound carries its elements' errors in proportion.", "The states at the Fermi level are averaged over about 0.1 eV.", "A label such as Si1 counts that element's sites, in the structure's order.", "The formation energy is relative to ferromagnetic fcc Co (lower in r²SCAN than its usual form), fcc Au and diamond Si.", "Our list of phases has no other structure of this formula, so none was compared.", "r²SCAN puts the magnetic metals Cr, Fe and Co too low in energy beside many of their compounds, so one that has been made can seem unstable, most of all where that element is among its competing phases. In our tests, the formation energies of CoSb, Co₂P, Zr₂Co, HfCo₂, FeGe, FeSi and Cr₃Si lay about 0.1 to 0.2 eV per atom above measured ones, but those of Pt's alloys with Cr or Fe (CrPt₃, FePt, FePt₃ and Fe₃Pt) lay about as far below."], "values": {"formation_energy_eV_per_atom": -0.283, "energy_above_hull_meV_per_atom": 61, "cohesive_energy_eV_per_atom": 4.79, "band_gap_eV": 0.0, "states_at_fermi_level_per_eV_per_atom": 0.36, "unenhanced_sommerfeld_coefficient_mJ_per_K2_per_mol_of_atoms": 0.85, "density_g_per_cm3": 7.35, "volume_Å3_per_atom": 13.78, "magnetic_order": "none", "formation_energy_with_spin_orbit_eV_per_atom": -0.289, "band_gap_with_spin_orbit_eV": 0.0, "states_at_fermi_level_with_spin_orbit_per_eV_per_atom": 0.37, "dimensions_of_bonding": 3, "is_polar": false, "nearest_neighbours_Å": {"Co–Si": 2.28, "Co–Au": 2.55}, "neighbours": {"Co": "7 Si (3 at 2.28 and 4 at 2.29 Å) and 1 Au at 2.55 Å", "Au": "2 Co at 2.55 Å and 6 Si at 2.73 Å", "Si1": "4 Co at 2.29 Å and 6 Si (3 at 2.57 and 3 at 2.71 Å)", "Si2": "3 Co at 2.28 Å, 3 Si at 2.71 Å and 3 Au at 2.73 Å"}, "shortest_distances_of_other_pairs_Å": {"Co–Co": 3.68, "Au–Au": 3.68}, "lowest_mixture_of_other_formulas": [{"formula": "CoSi2", "space_group": "Fm-3m", "share_of_atoms": 0.857, "formation_energy_eV_per_atom": -0.401, "structure_is_from": "the Materials Project"}, {"formula": "Au", "share_of_atoms": 0.143}], "energy_above_that_mixture_meV_per_atom": 61}, "structure": {"cell": {"a": 3.677, "c": 24.712}, "sites": [["Co", "6c", 0, 0, 0.1031], ["Au", "3a", 0, 0, 0], ["Si", "6c", 0, 0, 0.1959], ["Si", "6c", 0, 0, 0.4026]], "relaxed_in": "r²SCAN", "before_relaxation": {"source": "a calculated one from the Alexandria database", "space_group": "R-3m", "cell": {"a": 3.708, "c": 24.96}, "sites": [["Co", "6c", 0, 0, 0.1033], ["Au", "3a", 0, 0, 0], ["Si", "6c", 0, 0, 0.196], ["Si", "6c", 0, 0, 0.4033]]}}, "notes_on_the_results": {"notes": ["No lower state came from starting with parallel or opposed spins."]}, "run_times": {"relaxation_and_ground_state": ["The learned potential PET-OMat, first guess at the structure, which DFT may not use (7 atoms): 7 s on 4 vCPUs (Intel Xeon).", "r²SCAN single point, 10 runs: from 6 s (7 atoms, 432 k-points, light settings) to 20 s (14 atoms, 200 k-points, spin-polarised, light settings) on 4 vCPUs (AMD EPYC), summing to 1.9 min.", "r²SCAN single point, 2 runs (14 atoms, 200 k-points, spin-polarised, light settings): 13 s each on 16 vCPUs (AMD EPYC).", "r²SCAN relaxation (7 atoms, 400 k-points, 7 steps): 15 s on 4 vCPUs (AMD EPYC).", "r²SCAN single point with band energies (7 atoms, 578 k-points, bands at 267 k-points): 20 s on 4 vCPUs (AMD EPYC).", "r²SCAN single point with density of states (7 atoms, 256 k-points, 2,048-point k-mesh for the density of states): 13 s on 4 vCPUs (AMD EPYC).", "r²SCAN+SOC single point with density of states (7 atoms, 256 k-points, 2,048-point k-mesh for the density of states): 15 s on 16 vCPUs (AMD EPYC).", "Together these used 22 vCPU-minutes."]}}